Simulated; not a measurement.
{"formula": "Mg2ScTi3S8", "space_group": "R-3m", "property": "relaxed structure and formation energy", "method": {"name": "r²SCAN", "program": "dft", "known_error": "On compounds other than oxides and halides in our tests, it missed measured formation enthalpies by 0.06 eV per atom and volumes by 1.6% on average. Its competing phases and elements may have used any of our builds. Put on one zero, their energies agreed within 0.13 meV per atom in nine of ten, but about one magnetic run in fifty ended in another state."}, "notes": ["A learned potential took the relaxation's first steps, and DFT finished it. No distortion of lower symmetry was looked for, except any that an order of spins or orbitals brings, so the crystal may be unstable against one.", "The hull is built from a list of measured and predicted phases of these elements, in the same method. Most of those were relaxed by a learned potential and then loosely by DFT, which in a few left the potential's cell as it was.", "In our tests the cohesive energies of 22 transition metals missed by 0.4 eV per atom on average, and a compound carries its elements' errors in proportion.", "A label such as S1 counts that element's sites, in the structure's order.", "Our list of phases has no other structure of this formula, so none was compared.", "The relaxed crystal is itself among the listed phases, one from the Materials Project.", "r²SCAN can give a metal moments that are too large, or that the real one lacks, and can choose the wrong order."], "caution": "Some of these results are doubtful; see the notes after them.", "structure": {"cell": {"a": 7.344, "c": 18.288}, "sites": [["Mg", "6c", 0, 0, 0.3728], ["Sc", "3a", 0, 0, 0], ["Ti", "9d", 0.5, 0, 0.5], ["S", "6c", 0, 0, 0.2402], ["S", "18h", 0.1568, 0.8432, 0.089]], "relaxed_in": "r²SCAN", "before_relaxation": {"source": "a calculated one from the Materials Project", "space_group": "R-3m", "cell": {"a": 7.326, "c": 18.349}, "sites": [["Mg", "6c", 0, 0, 0.3738], ["Sc", "3a", 0, 0, 0], ["Ti", "9d", 0.5, 0, 0.5], ["S", "6c", 0, 0, 0.2407], ["S", "18h", 0.1562, 0.8438, 0.0897]]}}, "values": {"formation_energy_eV_per_atom": -1.698, "energy_above_hull_meV_per_atom": 56, "cohesive_energy_eV_per_atom": 4.92, "band_gap_eV": 0.0, "states_at_fermi_level_per_eV_per_atom": 0.18, "unenhanced_sommerfeld_coefficient_mJ_per_K2_per_mol_of_atoms": 0.42, "density_g_per_cm3": 2.88, "volume_Å3_per_atom": 20.34, "magnetic_order": "antiferromagnetic", "kind_of_order_is_decided_in_this_method": false, "net_moment_μB_per_formula_unit": 0.0, "dimensions_of_bonding": 3, "is_polar": false, "nearest_neighbours_Å": {"Mg–S": 2.42, "Ti–S": 2.5, "Sc–S": 2.57}, "neighbours": {"Mg": "4 S (3 at 2.42 and 1 at 2.43 Å) [MgS₄ tetrahedron]", "Sc": "6 S at 2.57 Å [ScS₆ octahedron, angles 84 to 96°]", "Ti": "6 S (4 at 2.50 and 2 at 2.51 Å) [TiS₆ octahedron, angles 86 to 94°]", "S1": "1 Mg at 2.43 Å and 3 Ti at 2.51 Å", "S2": "1 Mg at 2.42 Å, 2 Ti at 2.50 Å and 1 Sc at 2.57 Å"}, "shortest_distances_of_other_pairs_Å": {"Ti–Ti": 3.67, "Sc–Ti": 3.71}, "lowest_mixture_of_other_formulas": [{"formula": "Ti2S3", "space_group": "Cc", "share_of_atoms": 0.536, "formation_energy_eV_per_atom": -1.641, "structure_is_by_analogy": true}, {"formula": "MgSc2S4", "space_group": "Fd-3m", "share_of_atoms": 0.25, "formation_energy_eV_per_atom": -2.062, "structure_is_from": "the Materials Project"}, {"formula": "MgS", "space_group": "Fm-3m", "share_of_atoms": 0.214, "formation_energy_eV_per_atom": -1.677, "structure_is_from": "the Materials Project"}], "energy_above_that_mixture_meV_per_atom": 56}, "notes_on_the_results": {"notes": ["The states at the Fermi level are averaged over about 0.1 eV. Its bands overlap so little that this average may be what gives it most of them, so they and the Sommerfeld coefficient are only rough.", "Through its 4 S, Mg shares corners with 3 Sc and 9 Ti. Through its 6 S, Sc shares edges with 6 Ti, and corners with 6 Mg. Through its 6 S, Ti shares edges with 2 Sc and 4 Ti, and corners with 6 Mg.", "The formation energy is relative to hcp Mg, hcp Sc (ferromagnetic in r²SCAN, unlike the real metal; the moments lower that metal by about 40 meV per Sc atom), ω-Ti (lower in r²SCAN than its usual form) and orthorhombic S₈.", "The magnetic order is undecided, since the lowest states are too close to rank with confidence.", "Any gap is under 0.05 eV, as the valence and conduction bands touch or nearly do.", "Its bands, in r²SCAN, touch or overlap only slightly, and that functional can close a real gap."]}, "run_times": {"relaxation_and_ground_state": ["The learned potential PET-MAD, first guess at the structure, which DFT may not use (14 atoms): 10 s on 4 vCPUs (AMD EPYC).", "r²SCAN single point, 2 runs (14 atoms): 11 s (196 k-points, light settings) and 12 s (50 k-points, spin-polarised) on 4 vCPUs (Intel Xeon).", "r²SCAN single point, 12 runs (spin-polarised): from 8 s (14 atoms, 196 k-points, light settings) to 77 s (28 atoms, 108 k-points, light settings) on 16 vCPUs, summing to 5.3 min.", "r²SCAN relaxation (14 atoms, 5×5×5 k-mesh, spin-polarised, 6 steps): 15 s on 16 vCPUs (AMD EPYC).", "r²SCAN single point with band energies, 2 runs (28 atoms, 200 k-points, spin-polarised): 33 s (bands at 16 k-points) and 47 s (bands at 48 k-points) on 16 vCPUs (AMD EPYC).", "Together these used 1.9 vCPU-hours."]}}